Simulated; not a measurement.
{"formula": "Ra3SrS4", "space_group": "Cmmm", "property": "relaxed structure and formation energy", "method": {"name": "r²SCAN+rVV10", "program": "dft", "known_error": "On compounds with a large volume per atom in our tests, it missed measured formation enthalpies by 0.06 eV per atom and volumes by 1.7% on average."}, "notes": ["A learned potential took the relaxation's first steps, and DFT finished it. No distortion of lower symmetry was looked for, except any that an order of spins or orbitals brings, so the crystal may be unstable against one.", "The values with spin–orbit coupling rest on a further run, with no atom moved. All the others leave it out.", "The hull is built from a list of measured and predicted phases of these elements, in the same method. Most of those were relaxed by a learned potential and then loosely by DFT, which in a few left the potential's cell as it was.", "A label such as Ra1 counts that element's sites, in the structure's order.", "The formation energy is relative to bcc Ra, fcc Sr (ferromagnetic in r²SCAN+rVV10, unlike the real metal; the moments lower that metal by about 8 meV per Sr atom) and orthorhombic S₈.", "Our list of phases has no other structure of this formula, so none was compared.", "Nearly all the compounds of Ra from which the hull is built are copies of like elements' compounds, so a missing competing phase is likelier than usual.", "Radium has no stable isotope, so this crystal is radioactive.", "The gap in r²SCAN+rVV10 is typically 20 to 30% too narrow, by our tests.", "With spin–orbit coupling a gap in r²SCAN+rVV10 is usually too narrow, so it needn't be nearer the real one than the gap without."], "values": {"formation_energy_eV_per_atom": -2.306, "energy_above_hull_meV_per_atom": 33, "cohesive_energy_eV_per_atom": 4.72, "band_gap_eV": 2.56, "gap_is_direct": true, "least_direct_gap_eV": 2.56, "density_g_per_cm3": 5.52, "volume_Å3_per_atom": 33.59, "magnetic_order": "none", "formation_energy_with_spin_orbit_eV_per_atom": -2.307, "band_gap_with_spin_orbit_eV": 2.34, "least_direct_gap_with_spin_orbit_eV": 2.34, "dimensions_of_bonding": 3, "is_polar": false, "nearest_neighbours_Å": {"Sr–S": 3.12, "Ra–S": 3.23}, "neighbours": {"Ra1": "6 S (4 at 3.32 and 2 at 3.33 Å) [RaS₆ octahedron, angles 87 to 93°]", "Ra2": "6 S at 3.23 Å [RaS₆ octahedron, angles 87 to 93°]", "Sr": "6 S (2 at 3.12 and 4 at 3.14 Å) [SrS₆ octahedron, angles 87 to 93°]", "S1": "2 Sr at 3.14 Å and 4 Ra (2 at 3.23 and 2 at 3.32 Å)", "S2": "1 Sr at 3.12 Å and 5 Ra (4 at 3.23 and 1 at 3.33 Å)"}, "lowest_mixture_of_other_formulas": [{"formula": "RaS", "space_group": "Fm-3m", "share_of_atoms": 0.75, "formation_energy_eV_per_atom": -2.289, "structure_is_by_analogy": true}, {"formula": "SrS", "space_group": "Fm-3m", "share_of_atoms": 0.25, "formation_energy_eV_per_atom": -2.489, "structure_is_from": "the Materials Project"}], "energy_above_that_mixture_meV_per_atom": 33}, "structure": {"cell": {"a": 9.138, "b": 12.9, "c": 4.559}, "sites": [["Ra", "2a", 0, 0, 0], ["Ra", "4f", 0.25, 0.25, 0.5], ["Sr", "2b", 0.5, 0, 0], ["S", "4h", 0.2636, 0, 0.5], ["S", "4i", 0, 0.2578, 0]], "relaxed_in": "r²SCAN+rVV10", "before_relaxation": {"source": "a guess, made by putting other elements into another crystal's structure, with its cell estimated from like compounds, by learned potentials and a fit to DFT's volumes", "space_group": "Cmmm", "cell": {"a": 9.134, "b": 12.895, "c": 4.566}, "sites": [["Ra", "2a", 0, 0, 0], ["Ra", "4f", 0.25, 0.25, 0.5], ["Sr", "2b", 0.5, 0, 0], ["S", "4h", 0.2631, 0, 0.5], ["S", "4i", 0, 0.2581, 0]]}}, "notes_on_the_results": {"notes": ["Through its 6 S, Ra1 shares edges with 10 Ra and 2 Sr, and corners with 6 Sr. Through its 6 S, Ra2 shares edges with 8 Ra and 4 Sr, and corners with 6 Ra (Ra–S–Ra 176°). Through its 6 S, Sr shares edges with 10 Ra and 2 Sr, and corners with 6 Ra.", "The relaxed crystal is itself among the listed phases, one built by analogy with a form of Ba₃SrS₄.", "No moments survive from a start with parallel spins.", "The band gap is direct, at the zone-boundary point k = (0, 1, 0.5). Here k is in the reciprocal axes of the conventional cell."]}, "run_times": {"relaxation_and_ground_state": ["The learned potential PET-MAD, first guess at the structure, which DFT may not use (8 atoms): 10 s on 4 vCPUs (AMD EPYC).", "r²SCAN+rVV10 single point, 3 runs (8 atoms): from 14 s (128 k-points) to 23 s (32 k-points, spin-polarised) on 4 vCPUs, summing to 52 s.", "r²SCAN+rVV10 relaxation (8 atoms, 32 k-points, 4 steps): 41 s on 4 vCPUs (AMD EPYC).", "r²SCAN+rVV10 single point with band energies, 2 runs (8 atoms, 32 k-points): 15 s (bands at 13 k-points) and 25 s (bands at 63 k-points) on 4 vCPUs (Intel Xeon).", "r²SCAN+rVV10+SOC single point with band energies, 2 runs (8 atoms, 32 k-points): 34 s (bands at 9 k-points) and 3.9 min (with a search for the band edges over many further k-points) on 16 vCPUs (Intel Xeon).", "Together these used 80 vCPU-minutes."]}}